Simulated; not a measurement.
{"formula": "TiTa2Nb2", "space_group": "C2/m", "property": "relaxed structure and formation energy", "method": {"name": "r²SCAN", "program": "dft", "known_error": "On alloys and other crystals with few anions or none in our tests, it missed measured formation enthalpies by 0.05 eV per atom and volumes by 1.5% on average. Its competing phases and elements may have used any of our builds. Put on one zero, their energies agreed within 0.13 meV per atom in nine of ten, but about one magnetic run in fifty ended in another state."}, "notes": ["A learned potential took the relaxation's first steps, and DFT finished it. No distortion of lower symmetry was looked for, except any that an order of spins or orbitals brings, so the crystal may be unstable against one.", "The values with spin–orbit coupling rest on a further run, with no atom moved. All the others leave it out.", "The hull is built from a list of measured and predicted phases of these elements, in the same method. Most of those were relaxed by a learned potential and then loosely by DFT, which in a few left the potential's cell as it was.", "In our tests the cohesive energies of 22 transition metals missed by 0.4 eV per atom on average, and a compound carries its elements' errors in proportion.", "The states at the Fermi level are averaged over about 0.1 eV.", "The formation energy is relative to ω-Ti (lower in r²SCAN than its usual form), bcc Ta and bcc Nb.", "Our list of phases has no other structure of this formula, so none was compared."], "values": {"formation_energy_eV_per_atom": 0.024, "energy_above_hull_meV_per_atom": 29, "cohesive_energy_eV_per_atom": 6.67, "band_gap_eV": 0.0, "states_at_fermi_level_per_eV_per_atom": 1.55, "unenhanced_sommerfeld_coefficient_mJ_per_K2_per_mol_of_atoms": 3.64, "density_g_per_cm3": 11.09, "volume_Å3_per_atom": 17.84, "magnetic_order": "none", "formation_energy_with_spin_orbit_eV_per_atom": 0.02, "band_gap_with_spin_orbit_eV": 0.0, "states_at_fermi_level_with_spin_orbit_per_eV_per_atom": 1.55, "dimensions_of_bonding": 3, "is_polar": false, "nearest_neighbours_Å": {"Nb–Nb": 2.79, "Ta–Nb": 2.81, "Ti–Ti": 2.85}, "neighbours": {"Ti": "2 Ti at 2.85 Å, 8 Nb (4 at 2.86 and 4 at 3.25 Å) and 4 Ta (2 at 2.89 and 2 at 3.25 Å)", "Ta": "6 Nb (3 at 2.81 to 2.86 and 3 at 3.33 to 3.38 Å), 6 Ta (2 at 2.85, 2 at 2.91 and 2 at 3.19 Å) and 2 Ti at 2.89 and 3.25 Å", "Nb": "4 Nb (1 at 2.79, 2 at 2.85 and 1 at 3.33 Å), 6 Ta (3 at 2.81 to 2.86 and 3 at 3.33 to 3.38 Å) and 4 Ti (2 at 2.86 and 2 at 3.25 Å)"}, "lowest_mixture_of_other_formulas": [{"formula": "Ta2Nb3", "space_group": "C2/m", "share_of_atoms": 0.667, "formation_energy_eV_per_atom": -0.005, "structure_is_by_analogy": true}, {"formula": "Ti", "share_of_atoms": 0.2}, {"formula": "Ta", "space_group": "P-42_1m", "share_of_atoms": 0.133, "formation_energy_eV_per_atom": -0.01, "lies_below_the_elements_reference": true, "structure_is_from": "the Materials Project"}], "energy_above_that_mixture_meV_per_atom": 29}, "structure": {"cell": {"a": 13.615, "b": 4.642, "c": 2.851, "beta": 98.08}, "sites": [["Ti", "2a", 0, 0, 0], ["Ta", "4i", 0.2001, 0, 0.7699], ["Nb", "4i", 0.4013, 0, 0.5837]], "relaxed_in": "r²SCAN", "before_relaxation": {"source": "a calculated one from the Alexandria database", "space_group": "C2/m", "cell": {"a": 13.679, "b": 4.649, "c": 2.862, "beta": 98.3}, "sites": [["Ti", "2a", 0, 0, 0], ["Ta", "4i", 0.1998, 0, 0.7728], ["Nb", "4i", 0.4013, 0, 0.5866]]}}, "notes_on_the_results": {"notes": ["The relaxed crystal is itself among the listed phases, one from Alexandria.", "No lower state came from starting with parallel or opposed spins. The first, coarse run had moments, which died in the relaxation."]}, "run_times": {"relaxation_and_ground_state": ["The learned potential PET-MAD, first guess at the structure, which DFT may not use (5 atoms): 14 s on 4 vCPUs (AMD EPYC).", "r²SCAN single point, 12 runs (5 atoms): from 5 s (384 k-points, light settings) to 28 s (360 k-points, spin-polarised, light settings) on 4 vCPUs, summing to 3.0 min.", "r²SCAN single point, 6 runs (spin-polarised, light settings): from 6 s (5 atoms, 360 k-points) to 13 s (10 atoms, 192 k-points) on 16 vCPUs, summing to 59 s.", "r²SCAN relaxation, 2 runs (5 atoms, 440 k-points, spin-polarised): 12 s (7 steps) and 21 s (8 steps) on 16 vCPUs (AMD EPYC).", "r²SCAN relaxation (5 atoms, 1,008 k-points, 5 steps): 21 s on 4 vCPUs (Intel Xeon 6975P-C).", "r²SCAN single point with band energies (5 atoms, 528 k-points, bands at 671 k-points): 10 s on 16 vCPUs (AMD EPYC).", "r²SCAN single point with density of states (5 atoms, 240 k-points, 1,920-point k-mesh for the density of states): 16 s on 4 vCPUs (Intel Xeon 6975P-C).", "r²SCAN+SOC single point with density of states (5 atoms, 240 k-points, 1,920-point k-mesh for the density of states): 13 s on 16 vCPUs (AMD EPYC).", "Together these used 46 vCPU-minutes."]}}